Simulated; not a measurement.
{"step": "Mo(PF)* → Mo* + PF*", "face": "Mo(110)", "about": "Part of a network of reactions for the thermal atomic layer deposition of Mo on itself. The slab was cut from the crystal at rev-vdW-DF2's lattice (a = 3.149 Å), and is 6.7 Å thick, with its lowest 50% of atoms held. In rev-vdW-DF2's tests of this slab with Cl, CO and an adatom, a finer k-mesh than the energies' moved an energy of adsorption by up to 0.03 eV (1.5%), a wider cell (where the site was the same) by 0.02 eV (0.8%), and more held layers by 0.02 eV (0.9%), where the percentages are of those energies' mean size. ", "method": "Plane-wave PAW DFT in our DFT code. rev-vdW-DF2 made the structures and vibrations, from starts that learned potentials proposed, and r²SCAN+rVV10, optB88-vdW and RPBE are single points on those structures. optB88-vdW is close kin to rev-vdW-DF2, so their agreement shows little, and RPBE has no dispersion, so it binds large fragments too weakly. A star marks what is adsorbed. Each fragment is alone in its cell on a clean face, where a film that grows is crowded and rough. Energies are electronic, with no zero-point energy unless they say so. The slab is Mo64, with its lowest 32 atoms held, in a cell of 1.12 nm² by 22.5 Å, with a dipole correction. Its k-mesh is 2×2 shifted for structures and 3×3 for energies, which are extrapolated from a Gaussian smearing of 0.2 eV. Each energy had a search for lower electronic states. rev-vdW-DF2's also tested for a magnet, and the other methods have spin only where it found one. Wavenumbers are with the slab held still, so by the reduced mass the stretch of a bond to one of its atoms is too low, by up to about half where that atom is much the lighter. Reactants and products are each at their lowest found, and apart, from runs that aren't among those timed here. Atoms count as bonded within 1.22 times the sum of their covalent radii plus 0.1 Å, and hollows of different stacking aren't told apart.", "search": "The learned potential PET-MAD began 18 scans and 40 guesses with the bonds half made, and refined the lowest, which it also tried at 24 other places. Another learned potential climbed from 32 copies of the lowest tops. DFT tried 1 of the lowest paths, and a lower one may exist. Moves between sites and conformers are taken to be faster than the step. One calculator jumped between all these structures, which is the likely cause of any warning on its trajectory's energy.", "known_errors": ["Against 15 barriers of small molecules on Ru, Rh, Ir and NiAl, derived from measurements (three are those of functionals that match molecular beams, one of them RPBE), the mean absolute error was 0.41 eV (46% of the mean size) in rev-vdW-DF2, 0.50 (55%) in r²SCAN+rVV10, 0.35 (39%) in optB88-vdW and 0.16 (18%) in RPBE. On average rev-vdW-DF2 put the 7 from the gas 0.56 eV (77%) too low, the 5 splittings on the surface 0.29 eV (31%) too low and the 3 recombinations 0.28 eV (22%) too high. In rev-vdW-DF2, 29 differences between them of over 0.2 eV (0.87 on average) were 58% off, and 86% had the right sign. So rev-vdW-DF2 missed our pass mark (0.2 eV and 25%, with differences under 50% off and 85% right in sign). RPBE met it. Trends between faces are barely tested. No measured case had a halogen, a precursor or a large ligand, or was on Mo or a silicide.", "In all 26 whole reactions that were checked against tabulated enthalpies (of metal halides, carbonyls and RuO₄), all four methods put the way from the gaseous precursor to the film too far uphill, by a mean 1.6 to 1.9 eV a molecule (47% to 57% of the mean size). Their spread doesn't show this error, and how it's shared among the steps is unknown.", "A random 162 steps were searched again on PET-MAD alone, about three times as hard and from another seed. In rev-vdW-DF2 its top was over 0.1 eV lower (about 14% of a typical barrier) in 24, and that much higher in 11. Only 10 of the lower ones were converged saddles that lead to the products, and those were at most 0.5 eV lower.", "As a test of the program alone, VASP made r²SCAN+rVV10 single points on the same structures for 1099 steps of smaller fragments without spin. Its barriers differed from our DFT code's by a mean 0.004 eV (0.6% of their mean size), and by at most 0.03."], "outcome": "The top is a saddle that was converged on DFT's forces, with a negative curvature along its mode. DFT relaxations from its two sides gave the structures before and after it. Those could stop at 0.05 eV/Å, so either may be a shelf and no true minimum.", "top_above_the_reactants_eV": {"rev-vdW-DF2": 0.76, "r²SCAN+rVV10": 0.83, "optB88-vdW": 0.71, "RPBE": 0.76, "range": "0.12 eV, 16% of their mean size (0.12 eV without RPBE)"}, "reaction_energy_eV": {"rev-vdW-DF2": -0.01, "r²SCAN+rVV10": -0.03, "optB88-vdW": -0.04, "RPBE": -0.03, "range": "0.03 eV, of values near zero (0.03 eV without RPBE)", "signs": "too near zero to tell"}, "rates": {"about": "By transition-state theory, at kT/h over the highest in free energy of the top and the two sides, with no tunnelling, diffusion or count of equivalent paths. Where two fragments meet, a constant is per site, and is to be multiplied by both coverages. The adsorbate's atoms vibrate harmonically on a rigid slab, with imaginary modes and those under 50 cm⁻¹ raised to that, which understates the entropy of what is loosely bound.", "°C": [200, 300, 400], "forward": {"rev-vdW-DF2_zero_point_change_to_the_top_eV": 0.0, "rev-vdW-DF2_prefactor_over_the_top_at_300_°C_per_s": "4.0e+12", "log10_rate_constant_per_s": {"rev-vdW-DF2": [4.5, 5.9, 6.9], "r²SCAN+rVV10": [3.8, 5.3, 6.4], "optB88-vdW": [5.1, 6.4, 7.3], "RPBE": [4.5, 5.9, 6.9], "range": [1.3, 1.1, 0.9], "range_without_RPBE": [1.3, 1.1, 0.9]}}, "backward": {"rev-vdW-DF2_zero_point_change_to_the_top_eV": -0.01, "rev-vdW-DF2_prefactor_over_the_top_at_300_°C_per_s": "5.2e+12", "log10_rate_constant_per_s": {"rev-vdW-DF2": [4.5, 6.0, 7.0], "r²SCAN+rVV10": [3.6, 5.2, 6.4], "optB88-vdW": [4.8, 6.2, 7.2], "RPBE": [4.3, 5.8, 6.9], "range": [1.2, 1.0, 0.8], "range_without_RPBE": [1.2, 1.0, 0.8]}}}, "in_rev-vdW-DF2": {"apart": {"Mo(PF)*": "Mo to 4 Mo; P to 4 Mo", "Mo*": "Mo to 4 Mo", "PF*": "P to 4 Mo"}, "along_the_path": {"before": {"eV_against_the_top_on_the_structures_mesh": -0.75, "parting_Mo1–P3_Å": 2.54, "bonded": "Mo to 4 Mo; P to 4 Mo"}, "top": {"eV_against_the_top_on_the_structures_mesh": 0.0, "parting_Mo1–P3_Å": 4.17, "bonded": "Mo to 4 Mo; P to 4 Mo"}, "after": {"eV_against_the_top_on_the_structures_mesh": -0.81, "parting_Mo1–P3_Å": 5.45, "bonded": "Mo to 4 Mo; P to 4 Mo"}}, "at_the_top": {"bonds_to_the_slab_Å": {"Mo1–Mo(s)": [2.39, 2.4, 2.74, 2.89], "P3–Mo(s)": [2.3, 2.31, 3.08, 3.13]}, "own_bonds_Å": {"F2–P3": 1.62}, "bader_charge_e": -0.69, "bader_charges_e": {"Mo1": -0.07, "F2": -0.8, "P3": 0.19}, "work_function_eV": {"clean": 4.84, "with_it": 4.72}, "d_band_centre_of_the_bonded_atoms_when_clean_eV": -0.21, "largest_move_of_a_slab_atom_Å": 0.15, "wavenumbers_cm-1": "105i 56 65 112 132 231 274 316 757", "structure_Å": "Mo1 0.00 0.00 1.83; F2 -4.01 0.10 3.42; P3 -4.17 0.07 1.80; Mo(s) -1.92 1.32 0.12; Mo(s) -0.99 -1.25 0.03; Mo(s) 0.80 1.36 0.04; Mo(s) 1.76 -1.21 0.11; Mo(s) -6.46 -1.17 0.06; Mo(s) -4.69 1.48 0.06; Mo(s) -3.69 -1.35 0.04"}}, "run_times": ["a search for a fragment's poses with the learned potential PET-MAD (67 atoms): 340 s on 16 vCPUs (AMD EPYC).", "a search for a step's saddles with the learned potential PET-MAD (67 atoms): 976 s on 16 vCPUs (AMD EPYC).", "rev-vdW-DF2 search for a saddle and its ends in our DFT code, with the learned potential PET-MAD choosing the steps, 3 runs (67 atoms): 505 to 659 s each on 16 vCPUs (AMD EPYC).", "rev-vdW-DF2 relaxation of a slab in our DFT code (64 atoms): 29 s on 16 vCPUs (AMD EPYC).", "rev-vdW-DF2 single point on a slab in our DFT code, with a search for lower electronic states, 3 runs (64 to 67 atoms): 19 to 619 s each on 16 vCPUs (AMD EPYC).", "r²SCAN+rVV10 single point on a slab in our DFT code, with a search for lower electronic states, 2 runs (64 to 67 atoms): 123 to 260 s each on 16 vCPUs (AMD EPYC).", "optB88-vdW single point on a slab in our DFT code, with a search for lower electronic states, 2 runs (64 to 67 atoms): 37 to 151 s each on 16 vCPUs (AMD EPYC, Intel Xeon).", "RPBE single point on a slab in our DFT code, with a search for lower electronic states, 2 runs (64 to 67 atoms): 32 to 134 s each on 16 vCPUs (AMD EPYC, Intel Xeon).", "searches for saddles and their ends with a learned potential, and not DFT (67 atoms): 12 s on one shared H100.", "rev-vdW-DF2 force constants of an adsorbate by finite differences in our DFT code (67 atoms): 303 s on 16 vCPUs (AMD EPYC)."]}